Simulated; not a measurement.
{"formula": "YAgSnTe3", "space_group": "P2_1/m", "property": "electronic permittivity and Born charges", "method": {"name": "HSE06 perturbation theory, with the ions held, on the structure from r²SCAN+rVV10", "program": "dft", "known_error": "In our tests of HSE06 on 19 crystals without moments, the electronic permittivity was typically 2% from the measured one, and at worst 35% too low."}, "notes": ["The indices and the reflectance, at normal incidence, hold well below the gap and above the vibrations, and the polarisability is by Clausius and Mossotti's relation. A single permittivity is a mean over directions, and the single index and the reflectance follow from the mean electronic permittivity. The principal indices are listed lowest first, and the birefringence is their spread.", "Tensors have x along a and y in the plane of a and b, and a Born tensor is that of the atom at its site's listed position, with a row for each direction of the field. An element's sites are numbered in the structure's order.", "The values leave out spin–orbit coupling.", "The remaining notes are on the crystal's structure and ground state.", "r²SCAN+rVV10 puts Cu's and Ag's filled d levels too high, so such a compound's gap is typically 0.6 to 1.1 eV too narrow, and can close."], "caution": "Some of these results are doubtful; see the notes after them.", "values": {"electronic_permittivity": 12.4, "refractive_index": 3.52, "principal_refractive_indices": [3.283, 3.555, 3.723], "birefringence": 0.44, "reflectance_below_the_gap": 0.311, "electronic_polarisability_Å3_per_formula_unit": 34.0, "electronic_permittivity_tensor": [[11.2, 0, -0.8], [0, 13.9, 0], [-0.8, 0, 12.2]], "born_charges_e": [{"site": "Ag", "mean": 0.71, "tensor": [[0.81, 0, -0.14], [0, 0.79, 0], [-0.39, 0, 0.52]]}, {"site": "Y", "mean": 4.15, "tensor": [[3.92, 0, 0.44], [0, 4.14, 0], [0.49, 0, 4.39]]}, {"site": "Sn", "mean": 5.01, "tensor": [[4.14, 0, -0.74], [0, 6.53, 0], [-0.61, 0, 4.35]]}, {"site": "Te1", "mean": -3.28, "tensor": [[-3.45, 0, -0.02], [0, -4.03, 0], [-0.37, 0, -2.36]]}, {"site": "Te2", "mean": -3.66, "tensor": [[-4.06, 0, 0.36], [0, -4.29, 0], [0.35, 0, -2.62]]}, {"site": "Te3", "mean": -2.93, "tensor": [[-1.36, 0, 0.1], [0, -3.14, 0], [0.53, 0, -4.27]]}]}, "structure": {"cell": {"a": 8.715, "b": 4.3, "c": 9.898, "beta": 104.08}, "sites": [["Ag", "2e", 0.0811, 0.25, 0.0834], ["Y", "2e", 0.6785, 0.25, 0.6722], ["Sn", "2e", 0.1981, 0.25, 0.7571], ["Te", "2e", 0.0847, 0.25, 0.3668], ["Te", "2e", 0.578, 0.25, 0.3481], ["Te", "2e", 0.7332, 0.25, 0.9905]], "relaxed_in": "r²SCAN+rVV10", "starting_structure": "a calculated one from the Alexandria database"}, "ground_state": {"method": "r²SCAN+rVV10", "program": "dft", "energy_above_hull_meV_per_atom": 48, "magnetic_order": "none"}, "notes_on_the_results": {"notes": ["Those differ slightly, which adds to the error of any difference between the runs, and can by itself fail a check.", "The field's first k-mesh was too coarse, so HSE06's response is from a finer one.", "Where the gap without exact exchange is narrow or closed, as it is here, HSE06's electronic permittivity can be far off.", "The structure's stability wasn't tested in HSE06. In r²SCAN+rVV10 a vibration at Γ is imaginary, at 37i cm⁻¹."]}, "run_times": {"this_property": ["HSE06 single point (12 atoms, 30 k-points): 46 s on 16 vCPUs (Intel Xeon).", "HSE06 DFPT permittivity and Born charges with their ground state (12 atoms, 30 k-points): 26 min on 32 vCPUs (Intel Xeon).", "r²SCAN DFPT permittivity and Born charges with their ground state (12 atoms, 30 k-points): 2.2 min on 16 vCPUs (Intel Xeon).", "r²SCAN DFPT permittivity and Born charges with their ground state (12 atoms, 72 k-points, further k-points of its own for the field's response): 71 s on 16 vCPUs (AMD EPYC).", "HSE06 DFPT permittivity and Born charges with their ground state (12 atoms, 80 k-points, further k-points of its own for the field's response): 10 min on 32 vCPUs (Intel Xeon).", "Together these used 21 vCPU-hours."]}}